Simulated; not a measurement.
{"formula": "CuNi2(PO4)2", "space_group": "P-1", "property": "electric field gradients and quadrupole couplings", "method": {"name": "r²SCAN+U (U = 3 eV on Cu and 2.4 eV on Ni)", "program": "our DFT code", "known_error": "In our tests on 74 crystals, none a known magnet or with a U, 83 quadrupole couplings lay typically 10% from the measured ones, but small ones can be far off, and in four salts with nearly degenerate d orbitals Fe's Mössbauer splittings were mostly 1.6 to 3 times too large."}, "notes": ["The gradients are for atoms at rest. Vzz is the tensor's principal value of largest size. A coupling is the size of eQVzz/h, for the isotope's tabulated quadrupole moment Q (Stone, IAEA, INDC(NDS)-0833, 2021). A site's number counts its element's sites in the structure's order.", "The gradient at Ni is less sure than the known error says. In our repeats of gradients over 0.3 × 10²¹ V/m² that passed our other checks, our DFT code's and VASP's sizes differed by over a quarter at 17 of 48 sites of Ni and 12 of 44 of Ir, against 4% of all others.", "The gradients are those of the magnetic state, whose order, uneven filling of the orbitals or slight distortion can give a site a gradient or an asymmetry that the structure's symmetry forbids. Where it makes a site's atoms differ, the largest is given. An NQR line leaves out the hyperfine field of that order, which would split it.", "The remaining notes are on the crystal's structure and ground state.", "In our tests on ten oxides and oxychlorides of divalent Cu, the gap in r²SCAN with a U missed measured ones by 0.4 eV on average, and was from 1.0 too narrow to 0.4 too wide.", "r²SCAN+U can choose the wrong magnetic order, or give one to a crystal that really has none.", "Where Cu is beyond divalent, the gap and the moments can be false: r²SCAN with a U gave both to LaCuO₃, whose films are paramagnetic metals (Wang et al., arXiv:2504.07369, 2025)."], "caution": "The crystal's structure or ground state is in some doubt; see the notes after the results.", "values": {"sites": {"Cu": {"Vzz_1e21_V_per_m2": -11.4, "asymmetry": 0.06, "Vzz_axis": "at 86° to its shortest bond (to O)", "isotope": "63Cu", "quadrupole_coupling_size_MHz": 60.7, "highest_NQR_line_MHz": 30.4}, "Ni": {"Vzz_1e21_V_per_m2": -3.83, "asymmetry": 0.12, "isotope": "61Ni", "quadrupole_coupling_size_MHz": 15.0, "highest_NQR_line_MHz": 7.51}, "P": {"Vzz_1e21_V_per_m2": -2.3, "asymmetry": 0.36}, "O1": {"Vzz_1e21_V_per_m2": 8.35, "asymmetry": 0.66, "isotope": "17O", "quadrupole_coupling_size_MHz": 5.17, "highest_NQR_line_MHz": 1.44}, "O2": {"Vzz_1e21_V_per_m2": -10.5, "asymmetry": 0.77, "isotope": "17O", "quadrupole_coupling_size_MHz": 6.52, "highest_NQR_line_MHz": 1.79}, "O3": {"Vzz_1e21_V_per_m2": -9.3, "asymmetry": 0.76, "isotope": "17O", "quadrupole_coupling_size_MHz": 5.76, "highest_NQR_line_MHz": 1.58}, "O4": {"Vzz_1e21_V_per_m2": 9.0, "asymmetry": 0.56, "isotope": "17O", "quadrupole_coupling_size_MHz": 5.57, "highest_NQR_line_MHz": 1.58}}}, "structure": {"cell": {"a": 4.765, "b": 5.3, "c": 6.377, "alpha": 72.29, "beta": 86.82, "gamma": 68.22}, "sites": [["Cu", "1a", 0, 0, 0], ["Ni", "2i", 0.2995, 0.2462, 0.302], ["P", "2i", 0.3585, 0.3583, 0.774], ["O", "2i", 0.1446, 0.6632, 0.6694], ["O", "2i", 0.2415, 0.2216, -0.0043], ["O", "2i", 0.3248, 0.6422, 0.1745], ["O", "2i", 0.3945, 0.1672, 0.6257]], "relaxed_in": "r²SCAN+U (U = 3 eV on Cu and 2.4 eV on Ni)", "starting_structure": "a calculated one from the Open Quantum Materials Database"}, "ground_state": {"method": "r²SCAN+U", "program": "our DFT code", "energy_above_hull_meV_per_atom": 14, "magnetic_order": "antiferromagnetic"}, "notes_on_the_results": {"notes": ["By Löwdin's projections, Cu's d orbitals hold 9.25 electrons, and dxy + dx²−y² − (dxz + dyz)/2 − dz² is −0.66, with z along the axis of Vzz. These counts move charge from anions to cations, so they compare only between sites with like neighbours, and to about 0.03 electron. A positive imbalance makes Vzz more positive, but uneven p orbitals, which aren't counted, often outweigh it.", "The remaining notes are on the crystal's structure and ground state.", "The crystal lies 14 meV per atom above another structure of this formula, one from the Materials Project in space group P2_1/c.", "The electrons with a U may settle in several states, and this is the lowest that a search found in this cell."]}, "run_times": {"this_property": ["Our DFT code, r²SCAN+U single point with electric field gradients (26 atoms, 168 k-points, spin-polarised): 51 s on 16 vCPUs (AMD EPYC).", "Our DFT code, r²SCAN+U single point (26 atoms, 168 k-points, spin-polarised): 44 s on 16 vCPUs (AMD EPYC).", "Together these used 25 vCPU-minutes."]}}